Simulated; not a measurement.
{"property": "migration barrier of a dopant or an impurity", "host": "ZrSiO4", "host_structure": "zircon-type", "guest": "N", "defect": "interstitial N", "charge": -3, "unpaired_electrons": 0, "choice_of_charge": "A rough first look in r²SCAN tried the charges +3, +1, −1 and −3. This one was taken as the lowest of those over part of the gap. It needn't be the stable one at a given Fermi level.", "definition": "The highest point of the lowest path that was found on which the guest can travel without end in at least one direction, counted from the defect's lowest form (a form is a relaxed local minimum), at a fixed charge and spin. As for diffusion in equilibrium, the path needn't pass through that form, though a guest that starts there has to get out of it first. The guest may take a host atom's site while that atom stays beside it (within 3.3 Å for the lowest form, unless the path has a lower one, and about 4.7 Å on the way, or 0.3 Å more in the larger cell). It leaves out the energy to form the defect, and any trapping at others.", "method": "Plane-wave PAW DFT in our DFT code, on the host's r²SCAN lattice, with the supercell fixed and all atoms free. Forms were relaxed from many starts and joined by climbing-image elastic bands, in r²SCAN at 420 eV, in 96 sites with one mean-value k-point. The search then went on from its low forms and hops in 324 sites with the Γ point. In all it took 172 relaxations and 115 bands in r²SCAN. r²SCAN's barrier is from single points on the deciding structures, at 520 eV with one mean-value k-point. HSE06's adds to each of those the change from r²SCAN to HSE06 in the 96-site cell, where both relaxed the forms and the bands. HSE06 had no search of its own. The barrier has no spin polarisation. Single points at 420 eV, with the searches' k-points, then tested the lowest form and the highest saddle against r²SCAN's triplet and, if that lay under 2.5 eV above, against a start with opposite spins. Warnings about magnetism can come from those. A charged cell has a uniform background, and no correction, which would nearly cancel in a barrier. There is no zero-point, thermal, spin–orbit or added dispersion term.", "known_errors": "Against measured barriers of interstitials, r²SCAN missed 13 in covalent semiconductors, mostly silicon, by 0.11 eV on average (at worst 0.75 too low); 5 of H, Li and He in TiO₂, SnO₂ and In₂O₃ by 0.42 eV on average (at worst 1.15 too low); and 10 loosely measured ones, most in nitrides, by 0.43 eV on average (at worst 1.15 too low). HSE06 did about as well. None was of a halogen or in HfO₂, ZrO₂ or Al₂O₃, and a measured barrier can include trapping or be along a harder direction. The search can miss a lower form or path. A second one, with other random starts and twice the effort, moved 3 of 97 barriers by over 0.1 eV. VASP, on the same structures, came within 0.02 eV of 18 r²SCAN barriers of closed-shell defects in hosts with a gap, on average, and 0.11 at worst.", "migration_barrier_eV": {"r2SCAN": 1.59, "HSE06": 1.68}, "r2SCAN_barrier_is_for_travel": "in all three dimensions, to within about 0.05 eV", "directions": {"about": "These are r²SCAN's as relaxed, and those by extent count from form A. Directions and planes are in the conventional cell, and stand for their equivalents, which together may span more dimensions than one path does. All but the lowest had a lighter search, and so are upper bounds.", "r2SCAN_barriers_by_extent_of_travel_eV": {"along [1 0 0]": 1.59, "in all three dimensions": 1.6}, "if_it_never_rests_on_a_host_site": {"r2SCAN_barrier_eV": 0.87, "from_a_form_whose_r2SCAN_energy_is_eV": 0.72, "which_is": "N between the sites. Nearest to the guest are 2 Si at 1.81 to 1.82 Å, 1 Zr at 2.20 Å and 1 O at 2.25 Å."}}, "path": {"about": "Structures and energies here are r²SCAN's as relaxed, before the final single points, and energies count from form A. A letter stands for all of a form's copies by symmetry, and a hop may be taken either way. Up to five of the lowest forms are listed, with those on the path. Other atoms than those named may lie well off their sites.", "forms": {"A": {"r2SCAN_energy_eV": 0.0, "is": "N on a site of O, with a displaced O atom 3.0 Å from it. Nearest to the guest are 1 Si at 1.65 Å and 1 Zr at 2.06 Å."}, "B": {"r2SCAN_energy_eV": 0.02, "is": "N on a site of O, with a displaced O atom 2.9 Å from it. Nearest to the guest are 1 Si at 1.65 Å and 1 Zr at 2.04 Å."}, "C": {"r2SCAN_energy_eV": 0.16, "is": "N on a site of O, with a displaced O atom 2.9 Å from it. Nearest to the guest are 1 Si at 1.65 Å and 1 Zr at 2.07 Å."}, "D": {"r2SCAN_energy_eV": 0.18, "is": "N on a site of O, with a displaced O atom 4.2 Å from it. Nearest to the guest are 1 Si at 1.65 Å and 1 Zr at 2.02 Å."}, "E": {"r2SCAN_energy_eV": 0.2, "is": "N on a site of O, with a displaced O atom 3.0 Å from it. Nearest to the guest are 1 Si at 1.65 Å and 1 Zr at 2.05 Å."}, "F": {"r2SCAN_energy_eV": 0.34, "is": "N on a site of O, with a displaced O atom 2.9 Å from it. Nearest to the guest are 1 Si at 1.66 Å and 1 Zr at 2.02 Å."}, "G": {"r2SCAN_energy_eV": 0.72, "is": "N between the sites. Nearest to the guest are 2 Si at 1.81 to 1.82 Å, 1 Zr at 2.20 Å and 1 O at 2.25 Å."}}, "hops": [{"hop": 1, "between": ["A", "B"], "largest_moves": "O by 1.8 Å", "r2SCAN_energies_along_it_eV": [0.0, 0.21, 0.27, 0.63, 0.42, 0.25, 0.02]}, {"hop": 2, "between": ["B", "B"], "largest_moves": "O by 0.9 Å and O by 0.9 Å", "r2SCAN_energies_along_it_eV": [0.02, 0.23, 0.56, 0.28, 0.02]}, {"hop": 3, "between": ["D", "A"], "largest_moves": "O by 0.9 Å and O by 0.9 Å", "r2SCAN_energies_along_it_eV": [0.18, 0.32, 0.62, 0.44, 0.13, 0.0]}, {"hop": 4, "between": ["G", "D"], "largest_moves": "O by 2.0 Å, O by 1.4 Å and N by 1.3 Å", "r2SCAN_energies_along_it_eV": [0.72, 0.96, 1.17, 1.03, 1.03, 0.96, 0.98, 0.56, 0.18]}, {"hop": 5, "between": ["G", "G"], "largest_moves": "N by 1.3 Å", "r2SCAN_energies_along_it_eV": [0.72, 1.15, 1.59, 1.35, 0.88, 0.72], "is_the_highest": true}], "a_sequence_of_hops_that_repeats": [1, 2, 1, 3, 4, 5, 4, 3], "at_the_highest_saddle": "Nearest to the guest are 2 Si at 1.85 Å."}, "r2SCAN_as_relaxed_by_sites_in_the_supercell_eV": {"96": 1.53, "324": 1.59, "96, for the larger cell's form and saddle": 1.53}, "structures": {"about": "The cells are the host's r²SCAN ones. The atoms are those within 4.5 Å of the guest, in Å from it, as r²SCAN relaxed them. The saddle needn't lie beside the lowest form.", "space_group": "I4_1/amd (141)", "conventional_cell_ang": [[6.624, 0.0, 0.0], [0.0, 6.624, 0.0], [0.0, 0.0, 5.988]], "supercell_ang": [[-9.935, 9.935, 8.982], [9.935, -9.935, 8.982], [9.935, 9.935, -8.982]], "lowest_form": ["N 0.00 0.00 0.00", "Si 0.10 -1.21 1.12", "Zr 0.04 2.02 -0.39", "Zr -0.02 -1.17 -1.79", "O 0.20 -2.51 0.13", "O 0.12 0.91 -2.35", "O -1.09 -1.28 2.24", "O 1.32 -1.21 2.22", "O -1.14 2.14 1.59", "O 2.19 -1.24 -1.48", "O 1.32 2.11 1.56", "O -2.54 0.20 -1.60", "O -1.95 -1.94 -1.41", "O 2.19 2.12 -0.80", "O -2.02 2.35 -0.75", "O -3.17 -0.01 0.77", "Si -3.05 -1.10 -0.49", "Si 0.10 2.10 2.62", "O 3.40 0.00 0.69", "Si 3.38 -1.22 -0.39", "O 0.09 0.88 3.70", "Zr -3.19 2.11 1.09", "Si 0.08 2.12 -3.41", "O 0.17 -3.33 -2.29", "O -3.22 -2.37 0.71", "O 0.10 3.36 -2.36", "Si -3.17 1.81 -1.88", "Zr 3.38 2.09 1.10", "O -1.15 -1.15 -3.80", "O 0.12 4.21 0.04", "O 1.31 -1.21 -3.83", "O 3.40 -2.44 0.69", "Zr 0.09 -1.22 4.10", "Zr -3.20 -1.21 2.57", "Si 3.39 2.10 -1.88", "Zr 3.39 -1.21 2.61"], "highest_saddle": ["N 0.00 0.00 0.00", "Si -1.39 -1.03 0.64", "Si 1.39 -1.03 -0.64", "O 2.35 -0.12 0.45", "O -2.35 -0.12 -0.45", "Zr -1.54 1.79 -0.70", "Zr 1.54 1.79 0.70", "O -0.43 -1.47 1.99", "O 0.43 -1.47 -1.99", "O -0.46 2.27 1.23", "O 0.46 2.27 -1.23", "O 1.53 -2.42 0.33", "O -1.53 -2.42 -0.33", "Zr -1.68 -1.28 -2.24", "Zr 1.68 -1.28 2.24", "O -1.57 0.79 -2.71", "O 1.57 0.79 2.71", "O 2.75 -1.16 -1.80", "O -2.75 -1.16 1.80", "Si 1.67 2.10 -2.28", "Si -1.67 2.10 2.28", "O 2.89 2.01 -1.21", "O -2.89 2.01 1.21", "O 1.59 0.86 -3.34", "O -1.59 0.86 3.34", "Zr 1.62 -1.28 -3.69", "Zr -1.62 -1.28 3.69", "O 3.74 2.06 1.17", "O -3.74 2.06 -1.17", "O -0.45 -1.29 -4.23", "O 0.45 -1.29 4.23", "O -1.68 4.11 -0.35", "O 1.68 4.11 0.35"]}, "warnings_in_any_run_including_those_set_aside": {"cutoff_below_recommended": "The cutoff of 420 eV is below the recommended 500 eV.", "lost_moment": "An atom or the cell lost its initial magnetic moment.", "changed_spin": "The magnetic moment of an atom or the cell changed by 0.2 Bohr magnetons between two SCF runs.", "changed_orbitals": "An atom's p, d or f electrons moved to other orbitals or atoms between two SCF runs.", "neb_end_point": "The first end point is at least 0.116 eV higher than another geometry on the same side of the energy maximum, so the barrier from this end point is underestimated.", "neb_electronic_states": "The barrier may be based on energies from two different electronic states.", "barrier_in_doubt": "The path is highest at an end point, so it has no barrier, to the accuracy of force_tolerance."}, "run_times": ["a first look at one charge, with several r²SCAN relaxations side by side, in our DFT code (97 atoms): 420 s on 16 vCPUs (AMD EPYC).", "a stretch of the search, which is many r²SCAN relaxations and elastic bands, in our DFT code, 4 runs (97 to 325 atoms): 3,535 to 6,715 s each on 16 vCPUs (AMD EPYC).", "r²SCAN single point, in our DFT code, 2 runs (97 atoms): 21 to 22 s each on 16 vCPUs (AMD EPYC).", "r²SCAN single point, at the higher cutoff and on the finer mesh, in our DFT code, 6 runs (325 atoms): 95 to 118 s each on 16 vCPUs (AMD EPYC).", "relaxations in r²SCAN and then in HSE06, in our DFT code, 3 runs (97 atoms): 68 to 90 s each on 16 vCPUs (AMD EPYC).", "elastic bands in r²SCAN and then in HSE06, with their ends' relaxations, in our DFT code, 3 runs (97 atoms): 312 to 371 s each on 16 vCPUs (AMD EPYC).", "HSE06 single point, in our DFT code (97 atoms): 56 s on 16 vCPUs (AMD EPYC).", "r²SCAN single points that test a closed shell against spin-polarised states, in our DFT code, 3 runs (97 to 325 atoms): 51 to 331 s each on 16 vCPUs (AMD EPYC)."]}